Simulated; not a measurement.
{"formula": "C11H12Cl3NO3", "space_group": "P-1", "property": "effective masses", "method": {"name": "r²SCAN+rVV10 without spin–orbit coupling or phonons, as the bare bands' conductivity masses, averaged over each edge's carriers at 300 K", "program": "The DFT code and BoltzTraP2 26.3.1"}, "notes": ["A carrier's mass is the harmonic mean over directions.", "The distance to the next band is the least at one k-point, among the states within 0.1 eV of the edge.", "A density-of-states mass gives the effective density of states at 300 K, and can lie under the conductivity mass where a band isn't parabolic.", "Values are capped at 50 mₑ. A heavier mass is only rough, and the interpolation's noise can make it far too light.", "Coordinates of k are in the reciprocal axes of the conventional cell.", "The remaining notes are on the crystal's structure and ground state.", "In a crystal of molecules, the gap in r²SCAN+rVV10 was typically 35 to 45% narrower than by G₀W₀ in our tests."], "structure": {"cell": {"a": 6.332, "b": 9.497, "c": 11.324, "alpha": 89.87, "beta": 77.06, "gamma": 84.54}, "sites": [["C", "2i", 0.0306, 0.3985, 0.265], ["C", "2i", 0.0994, 0.2985, 0.4505], ["C", "2i", 0.1222, 0.6838, 0.4967], ["C", "2i", 0.1131, 0.4432, 0.1362], ["C", "2i", 0.1913, 0.5848, 0.682], ["C", "2i", 0.1752, 0.3396, 0.3321], ["C", "2i", 0.1927, 0.2208, 0.0204], ["C", "2i", 0.2341, 0.5758, 0.1313], ["C", "2i", 0.2677, 0.6259, 0.5633], ["C", "2i", 0.3177, 0.0267, 0.8847], ["C", "2i", 0.4343, 0.0559, 0.7556], ["H", "2i", -0.0271, 0.4676, 0.0954], ["H", "2i", 0.1269, 0.6602, 0.186], ["H", "2i", 0.1435, 0.0299, 0.8903], ["H", "2i", 0.1817, 0.7169, 0.4046], ["H", "2i", 0.213, 0.2506, 0.5012], ["H", "2i", 0.1939, 0.6866, 0.9897], ["H", "2i", 0.3049, 0.5429, 0.7355], ["H", "2i", 0.3479, 0.3224, 0.2906], ["H", "2i", 0.3791, 0.9223, 0.9094], ["H", "2i", 0.3773, 0.5534, 0.17], ["H", "2i", 0.425, 0.3471, 0.0372], ["H", "2i", 0.441, 0.6152, 0.5236], ["O", "2i", 0.0025, 0.1963, 0.0299], ["O", "2i", 0.3071, 0.6184, 0.0101], ["O", "2i", 0.3639, 0.1288, 0.9639], ["N", "2i", 0.2618, 0.3335, 0.0634], ["Cl", "2i", 0.2781, 0.9642, 0.2602], ["Cl", "2i", 0.3517, 0.233, 0.7175], ["Cl", "2i", 0.3572, 0.9333, 0.6588]], "relaxed_in": "r²SCAN+rVV10", "starting_structure": "a measured one from the Crystallography Open Database"}, "values": {"electron_mass_mₑ": 3.6, "electron_masses_by_direction_mₑ": {"at 16° from b": 1.6, "at 20° from the normal to the bc plane": 5.6, "normal to the ab plane": "over 50"}, "electron_density_of_states_mass_mₑ": 5.4, "effective_density_of_conduction_states_at_300_K_per_cm3": 3.1e+20, "conduction_bottom_at": "zone-boundary point k = (0.5, 0, 0)", "distance_to_the_next_conduction_band_eV": 0.05, "hole_mass_mₑ": 12, "hole_masses_by_direction_mₑ": {"at 14° from [101]": 6.9, "at 18° from the normal to the bc plane": 11, "at 14° from the normal to the ac plane": "over 50"}, "hole_density_of_states_mass_mₑ": 7.1, "effective_density_of_valence_states_at_300_K_per_cm3": 4.7e+20, "valence_top_at": "zone-boundary point k = (0.5, 0.5, 0.5)", "distance_to_the_next_valence_band_eV": 0.14}, "ground_state": {"method": "r²SCAN+rVV10", "program": "dft", "energy_above_hull_meV_per_atom": 272, "magnetic_order": "none"}, "notes_on_the_results": {"notes": ["Electrons, whose edge lies at the zone-boundary point k = (0.5, 0, 0): 1.56 mₑ at 16° from b, 5.57 at 20° from the normal to the bc plane and 120 normal to the ab plane, with a harmonic mean of 3.61. Their density-of-states mass, with all bands and valleys, is 5.38 mₑ. At the edge's own wavevector, the next band lies 0.12 eV higher. Among the states within 0.1 eV of the edge, that vertical distance falls to about 0.05 eV.", "Holes, whose edge lies at the zone-boundary point k = (0.5, 0.5, 0.5): 6.90 mₑ at 14° from [101], 10.9 at 18° from the normal to the bc plane and 55 at 14° from the normal to the ac plane, with a harmonic mean of 11.8. Their density-of-states mass, with all bands and valleys, is 7.07 mₑ. At the edge's own wavevector, the next band lies 0.26 eV lower. Among the states within 0.1 eV of the edge, that vertical distance falls to about 0.14 eV.", "The remaining notes are on the crystal's structure and ground state.", "Its volume ends 6% smaller than in the measured structure from which it began. The calculation leaves out thermal and zero-point expansion."], "on_the_method": {"known_error": "We have no test on crystals of molecules or on bands as narrow as its electrons' and holes', whose masses depend strongly on the functional, and whose real carriers often hop as small polarons."}}, "run_times": {"this_property": ["r²SCAN+rVV10 single point with band energies, 6 runs (60 atoms, 16 k-points): from 15 s (bands at 1 k-point) to 89 s (bands at 320 k-points) on 16 vCPUs (Intel Xeon), summing to 5.0 min.", "BoltzTraP2, band interpolation and Boltzmann transport (60 atoms, 6 bands, 370 irreducible k-points): 4 s on 4 vCPUs (Intel Xeon).", "Together these used 80 vCPU-minutes."]}}